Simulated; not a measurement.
{"formula": "BiIn2GaS6", "space_group": "C2/c", "property": "orbital make-up of the electronic states", "method": {"name": "r²SCAN+rVV10, with Löwdin's projections of the states", "program": "our DFT code", "known_error": "In our tests on 61 crystals, our DFT code and VASP agreed within 0.05 eV on a centre and 1 point on a share nine times in ten, but another choice of orbitals often changes a share by 10 to 60% of itself, and typically moves a centre by 0.1 eV, or by 0.3 for an early metal's d and 0.7 for a metal's p."}, "notes": ["Our DFT code projects the states on free atoms' orbitals, made orthogonal by Löwdin's method, and our own script averages over energy, so counts and shares are approximate.", "A shell's centre is the mean energy of the middle 80% of its filled states, over all its element's atoms, and its marks are the means around their 10% and 90% points. Its count includes its share of the bonds, so a formally empty shell has one too.", "Energies are from the valence-band top, and states are counted down to −17 eV. A shell may have gaps between its marks, so its centre is a mean and needn't be a level. Weight in a distant band can pull a mark far out, and the centre too.", "The shares of the highest filled and the lowest empty state are means over any states that are degenerate with them. Those within 0.3 eV can differ, since a flatter band nearby can outweigh that state.", "The rest of the states lies in shells that aren't named, such as most elements' outer s, or in no orbital, as between the atoms.", "These states are calculated without spin–orbit coupling, which would split Bi 6p and In 5p.", "The remaining notes are on the crystal's structure and ground state.", "Without spin–orbit coupling, the gap in r²SCAN+rVV10 of a compound of Pb, Bi or Po can be far wider than the real one, as it is in PbTe and Bi₂Te₃.", "With spin–orbit coupling a gap in r²SCAN+rVV10 is usually too narrow, so it needn't be nearer the real one than the gap without."], "caution": "The crystal's structure or ground state is in some doubt; see the notes after the results.", "values": {"filled_shells": {"Bi 6s": {"electrons_per_atom": 2.0, "centre_eV": -9.79, "lower_mark_eV": -13.4, "upper_mark_eV": -2.7}, "Bi 6p": {"electrons_per_atom": 2.1, "centre_eV": null, "lower_mark_eV": null, "upper_mark_eV": -1.8}, "In 5s": {"electrons_per_atom": 0.9, "centre_eV": -6.19, "lower_mark_eV": -12.8, "upper_mark_eV": -3.6}, "In 5p": {"electrons_per_atom": 1.5, "centre_eV": null, "lower_mark_eV": null, "upper_mark_eV": -1.7}, "Ga 4s": {"electrons_per_atom": 1.0, "centre_eV": -7.59, "lower_mark_eV": -13.6, "upper_mark_eV": -4.4}, "Ga 4p": {"electrons_per_atom": 1.7, "centre_eV": null, "lower_mark_eV": null, "upper_mark_eV": -1.8}, "S 3p": {"electrons_per_atom": 4.6, "centre_eV": -2.32, "lower_mark_eV": -5.1, "upper_mark_eV": -0.6}}, "shares_within_0.3_eV_of_the_valence_band_top_percent": {"S 3p": 87, "Bi 6s": 7, "In 5p": 1, "Bi 6p": 1, "Ga 4p": 1, "the rest": 3}, "shares_within_0.3_eV_of_the_conduction_band_bottom_percent": {"Bi 6p": 36, "S 3p": 23, "In 5s": 18, "Ga 4p": 8, "In 5p": 1, "the rest": 14}, "shares_of_the_highest_filled_state_percent": {"S 3p": 90, "Bi 6s": 6, "Ga 4p": 1, "Bi 6p": 1, "the rest": 2}, "shares_of_the_lowest_empty_state_percent": {"Bi 6p": 34, "S 3p": 22, "In 5s": 21, "Ga 4p": 10, "the rest": 13}}, "structure": {"cell": {"a": 12, "b": 13.015, "c": 6.919, "beta": 112.36}, "sites": [["Bi", "4e", 0, 0.0993, 0.25], ["In", "8f", 0.1201, 0.4141, 0.1547], ["Ga", "4e", 0, 0.8226, 0.25], ["S", "8f", 0.1197, 0.4108, 0.5166], ["S", "8f", 0.1295, 0.2307, 0.0681], ["S", "8f", 0.1307, 0.0661, 0.6771]], "relaxed_in": "r²SCAN+rVV10", "starting_structure": "a calculated one from the Alexandria database"}, "ground_state": {"method": "r²SCAN+rVV10", "program": "our DFT code", "energy_above_hull_meV_per_atom": 92, "magnetic_order": "none"}, "notes_on_the_results": {"notes": ["Part of Bi 6p lies far down, among the s bands, which pull its lower mark down to −11.0 eV, and can pull its centre too, which comes out at −3.97 eV, so neither is given as a value.", "Part of In 5p lies far down, among the s bands, which pull its lower mark down to −12.8 eV, and can pull its centre too, which comes out at −5.86 eV, so neither is given as a value.", "Part of Ga 4p lies far down, among the s bands, which pull its lower mark down to −13.0 eV, and can pull its centre too, which comes out at −6.43 eV, so neither is given as a value.", "The remaining notes are on the crystal's structure and ground state.", "The crystal lies 92 meV per atom above another structure of this formula, one from the Materials Project in space group P2_1/m."]}, "run_times": {"this_property": ["Our DFT code, r²SCAN+rVV10 single point with density of states (20 atoms, 36 k-points, 441-point k-mesh for the density of states): 53 s on 16 vCPUs (AMD EPYC)."]}}